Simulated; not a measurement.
{"formula": "WMo4Rh5", "space_group": "P4/mmm", "property": "relaxed structure and formation energy", "method": {"name": "r²SCAN", "program": "dft", "known_error": "On alloys and other crystals with few anions or none in our tests, it missed measured formation enthalpies by 0.05 eV per atom and volumes by 1.5% on average. Its competing phases and elements may have used any of our builds. Put on one zero, their energies agreed within 0.13 meV per atom in nine of ten, but about one magnetic run in fifty ended in another state."}, "notes": ["A learned potential took the relaxation's first steps, and DFT finished it. No distortion of lower symmetry was looked for, except any that an order of spins or orbitals brings, so the crystal may be unstable against one.", "The values with spin–orbit coupling rest on a further run, with no atom moved. All the others leave it out.", "The hull is built from a list of measured and predicted phases of these elements, in the same method. Most of those were relaxed by a learned potential and then loosely by DFT, which in a few left the potential's cell as it was.", "In our tests the cohesive energies of 22 transition metals missed by 0.4 eV per atom on average, and a compound carries its elements' errors in proportion.", "The states at the Fermi level are averaged over about 0.1 eV.", "A label such as Mo1 counts that element's sites, in the structure's order.", "The formation energy is relative to bcc W, bcc Mo and fcc Rh.", "Our list of phases has no other structure of this formula, so none was compared."], "values": {"formation_energy_eV_per_atom": -0.178, "energy_above_hull_meV_per_atom": 17, "cohesive_energy_eV_per_atom": 5.95, "band_gap_eV": 0.0, "states_at_fermi_level_per_eV_per_atom": 0.48, "unenhanced_sommerfeld_coefficient_mJ_per_K2_per_mol_of_atoms": 1.14, "density_g_per_cm3": 12.38, "volume_Å3_per_atom": 14.52, "magnetic_order": "none", "formation_energy_with_spin_orbit_eV_per_atom": -0.174, "band_gap_with_spin_orbit_eV": 0.0, "states_at_fermi_level_with_spin_orbit_per_eV_per_atom": 0.48, "dimensions_of_bonding": 3, "is_polar": false, "nearest_neighbours_Å": {"Mo–Mo": 2.73, "Rh–Rh": 2.73, "W–W": 2.73}, "neighbours": {"W": "4 W at 2.73 Å and 8 Rh at 2.74 Å [cuboctahedron]", "Mo1": "4 Mo at 2.73 Å and 8 Rh (4 at 2.74 and 4 at 2.75 Å) [cuboctahedron]", "Mo2": "4 Mo at 2.73 Å and 8 Rh at 2.74 Å [cuboctahedron]", "Rh1": "4 Rh at 2.73 Å and 8 Mo at 2.74 Å [cuboctahedron]", "Rh2": "4 Rh at 2.73 Å, 4 W at 2.74 Å and 4 Mo at 2.75 Å [cuboctahedron]", "Rh3": "4 Rh at 2.73 Å and 8 Mo at 2.74 Å [cuboctahedron]"}, "shortest_distances_of_other_pairs_Å": {"W–Mo": 3.9}, "lowest_mixture_of_other_formulas": [{"formula": "MoRh2", "space_group": "Pnma", "share_of_atoms": 0.45, "formation_energy_eV_per_atom": -0.256, "structure_is_from": "Alexandria"}, {"formula": "WRh2", "space_group": "Pnma", "share_of_atoms": 0.3, "formation_energy_eV_per_atom": -0.264, "structure_is_from": "Alexandria"}, {"formula": "Mo", "share_of_atoms": 0.25}], "energy_above_that_mixture_meV_per_atom": 17}, "structure": {"cell": {"a": 2.73, "c": 19.481}, "sites": [["W", "1a", 0, 0, 0], ["Mo", "2g", 0, 0, 0.2004], ["Mo", "2g", 0, 0, 0.4002], ["Rh", "1d", 0.5, 0.5, 0.5], ["Rh", "2h", 0.5, 0.5, 0.0996], ["Rh", "2h", 0.5, 0.5, 0.3003]], "relaxed_in": "r²SCAN", "before_relaxation": {"source": "a calculated one from the Alexandria database", "space_group": "P4/mmm", "cell": {"a": 2.752, "c": 19.656}, "sites": [["W", "1a", 0, 0, 0], ["Mo", "2g", 0, 0, 0.2003], ["Mo", "2g", 0, 0, 0.4001], ["Rh", "1d", 0.5, 0.5, 0.5], ["Rh", "2h", 0.5, 0.5, 0.0993], ["Rh", "2h", 0.5, 0.5, 0.3002]]}}, "notes_on_the_results": {"notes": ["No lower state came from starting with parallel or opposed spins."]}, "run_times": {"relaxation_and_ground_state": ["The learned potential PET-MAD, first guess at the structure, which DFT may not use (10 atoms): 9 s on 4 vCPUs (Intel Xeon).", "r²SCAN single point, 10 runs (10 atoms): from 8 s (242 k-points, light settings) to 38 s (242 k-points, spin-polarised, light settings) on 4 vCPUs (Intel Xeon), summing to 3.6 min.", "r²SCAN single point, 2 runs (20 atoms, 128 k-points, spin-polarised, light settings): 7 to 11 s each on 16 vCPUs.", "r²SCAN relaxation (10 atoms, 256 k-points, 5 steps): 19 s on 4 vCPUs (Intel Xeon).", "r²SCAN relaxation (10 atoms, 676 k-points, 3 steps): 6 s on 16 vCPUs (AMD EPYC).", "r²SCAN single point with band energies (10 atoms, 288 k-points, bands at 177 k-points): 5 s on 16 vCPUs (AMD EPYC).", "r²SCAN single point with density of states (10 atoms, 162 k-points, 1,296-point k-mesh for the density of states): 35 s on 4 vCPUs (Intel Xeon).", "r²SCAN+SOC single point with density of states (10 atoms, 162 k-points, 1,296-point k-mesh for the density of states): 20 s on 16 vCPUs (AMD EPYC).", "Together these used 32 vCPU-minutes."]}}